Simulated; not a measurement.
{"series": "Responses to fields and strains: ZnO with n Co on cation sites, in a cell of 48 formula units, stress-free", "what_changes": "the number n", "about": "These values are gathered from the members' own records, and the series may have further members that aren't given here. A pair of members is compared in the methods that have both. The methods disagree on it if two put it in opposite orders, each by more than any stated margin, and it's otherwise too close to tell if one is within that margin. Signs are counted likewise. A percentage is null where the mean size is within the margin. Agreement between methods doesn't show that they're right.", "quantities": [{"quantity": "the wurtzite phase's static permittivity along c", "methods_and_checks": ["DFT, for one domain at 0 K, from structures that the learned potential PET-MAD proposed. Each functional has its own relaxations. Against measurements, the static permittivity of stress-free cells in r²SCAN+rVV10 had errors of +12 to +18% (2 values) in ZnO and its alloys."], "members": [{"member": "n = 0 (Zn48O48)", "r²SCAN+rVV10": 9.52, "r²SCAN": 9.65, "PBEsol": 10.86, "LDA": 10.11, "HSE06": 9.04}, {"member": "n = 2 (Zn46Co2O48)", "note": "No value in r²SCAN+rVV10. Its gap is under 0.3 eV, so no response was calculated.", "HSE06": 9.01}, {"member": "n = 4 (Zn44Co4O48)", "note": "No value in r²SCAN+rVV10. Its gap is under 0.3 eV, so no response was calculated.", "HSE06": 8.99}, {"member": "n = 8 (Zn40Co8O48)", "note": "No value in r²SCAN+rVV10. Its gap is under 0.3 eV, so no response was calculated. Its own record lists a doubt. In the wurtzite phase the DFT code warned of lower_energy_magnetic_state.", "HSE06": 8.92}, {"member": "n = 12 (Zn36Co12O48)", "note": "No value in r²SCAN+rVV10. Its gap is under 0.3 eV, so no response was calculated. Its own record lists a doubt. In the wurtzite phase the DFT code warned of lower_energy_magnetic_state.", "HSE06": 8.84}, {"member": "n = 16 (Zn32Co16O48)", "note": "No value in r²SCAN+rVV10. Its gap is under 0.3 eV, so no response was calculated. Its own record lists a doubt. In the wurtzite phase the DFT code warned of lower_energy_magnetic_state.", "HSE06": 8.75}]}, {"quantity": "the wurtzite phase's e33, in C/m²", "methods_and_checks": ["DFT, for one domain at 0 K, from structures that the learned potential PET-MAD proposed. Each functional has its own relaxations. Against measurements, the constants e of stress-free cells in r²SCAN+rVV10 had errors of +9 to +43% (3 values) in ZnO and its alloys."], "members": [{"member": "n = 0 (Zn48O48)", "r²SCAN+rVV10": 1.33, "r²SCAN": 1.26, "PBEsol": 1.25, "LDA": 1.32, "HSE06": 1.16}, {"member": "n = 2 (Zn46Co2O48)", "note": "No value in r²SCAN+rVV10. Its gap is under 0.3 eV, so no response was calculated.", "HSE06": 1.15}, {"member": "n = 4 (Zn44Co4O48)", "note": "No value in r²SCAN+rVV10. Its gap is under 0.3 eV, so no response was calculated.", "HSE06": 1.14}, {"member": "n = 8 (Zn40Co8O48)", "note": "No value in r²SCAN+rVV10. Its gap is under 0.3 eV, so no response was calculated. Its own record lists a doubt. In the wurtzite phase the DFT code warned of lower_energy_magnetic_state.", "HSE06": 1.11}, {"member": "n = 12 (Zn36Co12O48)", "note": "No value in r²SCAN+rVV10. Its gap is under 0.3 eV, so no response was calculated. Its own record lists a doubt. In the wurtzite phase the DFT code warned of lower_energy_magnetic_state.", "HSE06": 1.08}, {"member": "n = 16 (Zn32Co16O48)", "note": "No value in r²SCAN+rVV10. Its gap is under 0.3 eV, so no response was calculated. Its own record lists a doubt. In the wurtzite phase the DFT code warned of lower_energy_magnetic_state.", "HSE06": 1.05}]}, {"quantity": "the wurtzite phase's d33 with its plane clamped, in pm/V", "methods_and_checks": ["DFT, for one domain at 0 K, from structures that the learned potential PET-MAD proposed. Each functional has its own relaxations. Against measurements, the constants d of stress-free cells in r²SCAN+rVV10 had errors of +71 to +122% (2 values) in ZnO and its alloys."], "members": [{"member": "n = 0 (Zn48O48)", "r²SCAN+rVV10": 5.95, "r²SCAN": 5.71, "PBEsol": 5.75, "LDA": 5.51, "HSE06": 5.3}, {"member": "n = 2 (Zn46Co2O48)", "note": "No value in r²SCAN+rVV10. Its gap is under 0.3 eV, so no response was calculated.", "HSE06": 5.27}, {"member": "n = 4 (Zn44Co4O48)", "note": "No value in r²SCAN+rVV10. Its gap is under 0.3 eV, so no response was calculated.", "HSE06": 5.24}, {"member": "n = 8 (Zn40Co8O48)", "note": "No value in r²SCAN+rVV10. Its gap is under 0.3 eV, so no response was calculated. Its own record lists a doubt. In the wurtzite phase the DFT code warned of lower_energy_magnetic_state.", "HSE06": 5.15}, {"member": "n = 12 (Zn36Co12O48)", "note": "No value in r²SCAN+rVV10. Its gap is under 0.3 eV, so no response was calculated. Its own record lists a doubt. In the wurtzite phase the DFT code warned of lower_energy_magnetic_state.", "HSE06": 5.06}, {"member": "n = 16 (Zn32Co16O48)", "note": "No value in r²SCAN+rVV10. Its gap is under 0.3 eV, so no response was calculated. Its own record lists a doubt. In the wurtzite phase the DFT code warned of lower_energy_magnetic_state.", "HSE06": 4.95}]}, {"quantity": "the wurtzite phase's thickness coupling kt², in %", "methods_and_checks": ["DFT, for one domain at 0 K, from structures that the learned potential PET-MAD proposed. Each functional has its own relaxations. This quantity wasn't checked against measurements in ZnO."], "members": [{"member": "n = 0 (Zn48O48)", "r²SCAN+rVV10": 8.6, "r²SCAN": 7.8, "PBEsol": 6.9, "LDA": 7.5, "HSE06": 7.1}, {"member": "n = 2 (Zn46Co2O48)", "note": "No value in r²SCAN+rVV10. Its gap is under 0.3 eV, so no response was calculated.", "HSE06": 7.1}, {"member": "n = 4 (Zn44Co4O48)", "note": "No value in r²SCAN+rVV10. Its gap is under 0.3 eV, so no response was calculated.", "HSE06": 7.0}, {"member": "n = 8 (Zn40Co8O48)", "note": "No value in r²SCAN+rVV10. Its gap is under 0.3 eV, so no response was calculated. Its own record lists a doubt. In the wurtzite phase the DFT code warned of lower_energy_magnetic_state.", "HSE06": 6.8}, {"member": "n = 12 (Zn36Co12O48)", "note": "No value in r²SCAN+rVV10. Its gap is under 0.3 eV, so no response was calculated. Its own record lists a doubt. In the wurtzite phase the DFT code warned of lower_energy_magnetic_state.", "HSE06": 6.6}, {"member": "n = 16 (Zn32Co16O48)", "note": "No value in r²SCAN+rVV10. Its gap is under 0.3 eV, so no response was calculated. Its own record lists a doubt. In the wurtzite phase the DFT code warned of lower_energy_magnetic_state.", "HSE06": 6.3}]}, {"quantity": "the wurtzite phase's C33, in GPa", "methods_and_checks": ["DFT, for one domain at 0 K, from structures that the learned potential PET-MAD proposed. Each functional has its own relaxations. Against measurements, the stiffness of stress-free cells in r²SCAN+rVV10 had errors of −19 to +14% (5 values) in ZnO and its alloys."], "members": [{"member": "n = 0 (Zn48O48)", "r²SCAN+rVV10": 223.0, "r²SCAN": 221.0, "PBEsol": 217.0, "LDA": 239.0, "HSE06": 219.0}, {"member": "n = 2 (Zn46Co2O48)", "note": "No value in r²SCAN+rVV10. Its gap is under 0.3 eV, so no response was calculated.", "HSE06": 218.0}, {"member": "n = 4 (Zn44Co4O48)", "note": "No value in r²SCAN+rVV10. Its gap is under 0.3 eV, so no response was calculated.", "HSE06": 217.0}, {"member": "n = 8 (Zn40Co8O48)", "note": "No value in r²SCAN+rVV10. Its gap is under 0.3 eV, so no response was calculated. Its own record lists a doubt. In the wurtzite phase the DFT code warned of lower_energy_magnetic_state.", "HSE06": 216.0}, {"member": "n = 12 (Zn36Co12O48)", "note": "No value in r²SCAN+rVV10. Its gap is under 0.3 eV, so no response was calculated. Its own record lists a doubt. In the wurtzite phase the DFT code warned of lower_energy_magnetic_state.", "HSE06": 214.0}, {"member": "n = 16 (Zn32Co16O48)", "note": "No value in r²SCAN+rVV10. Its gap is under 0.3 eV, so no response was calculated. Its own record lists a doubt. In the wurtzite phase the DFT code warned of lower_energy_magnetic_state.", "HSE06": 213.0}]}]}